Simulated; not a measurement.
{"formula": "Mn2Pd4GaSn", "space_group": "R-3m", "property": "orbital make-up of the electronic states", "method": {"name": "r²SCAN, with Löwdin's projections of the states", "program": "our DFT code", "known_error": "In our tests on 61 crystals, our DFT code and VASP agreed within 0.05 eV on a centre and 1 point on a share nine times in ten, but another choice of orbitals often changes a share by 10 to 60% of itself, and typically moves a centre by 0.1 eV, or by 0.3 for an early metal's d and 0.7 for a metal's p."}, "notes": ["Our DFT code projects the states on free atoms' orbitals, made orthogonal by Löwdin's method, and our own script averages over energy, so counts and shares are approximate.", "A shell's centre is the mean energy of the middle 80% of its filled states, over all its element's atoms, and its marks are the means around their 10% and 90% points. Its count includes its share of the bonds, so a formally empty shell has one too.", "Energies are from the Fermi level, and states are counted down to −12 eV, or −17 for Ga 4s, Ga 4p, Sn 5s and Sn 5p. A shell may have gaps between its marks, so its centre is a mean and needn't be a level. Weight in a distant band can pull a mark far out, and the centre too.", "Densities of states are of both spins, and are converged to about 5%, except beside narrow peaks and in dips. Those at the Fermi level are averaged over about 0.1 eV, so beside a steep edge they take in its tail.", "The rest of the states lies in shells that aren't named, such as most elements' outer s, or in no orbital, as between the atoms. Most metals' empty p shells aren't projected on, so their neighbours' counts and shares take in part of that weight.", "These states are calculated without spin–orbit coupling, which would split Sn 5p.", "The remaining notes are on the crystal's structure and ground state.", "r²SCAN can give a metal moments that are too large, or that the real one lacks, and can choose the wrong order."], "values": {"filled_shells": {"Mn 3d": {"electrons_per_atom": 5.4, "centre_eV": -3.38, "lower_mark_eV": -5.0, "upper_mark_eV": -1.7}, "Pd 4d": {"electrons_per_atom": 9.4, "centre_eV": -3.53, "lower_mark_eV": -5.2, "upper_mark_eV": -1.9}, "Ga 4s": {"electrons_per_atom": 1.2, "centre_eV": -7.26, "lower_mark_eV": -8.7, "upper_mark_eV": -2.1}, "Ga 4p": {"electrons_per_atom": 2.5, "centre_eV": -3.66, "lower_mark_eV": -6.0, "upper_mark_eV": -0.5}, "Sn 5s": {"electrons_per_atom": 1.4, "centre_eV": -8.38, "lower_mark_eV": -9.9, "upper_mark_eV": -2.5}, "Sn 5p": {"electrons_per_atom": 3.1, "centre_eV": -3.8, "lower_mark_eV": -6.2, "upper_mark_eV": -0.5}}, "states_at_the_fermi_level_per_eV_per_atom": 0.34, "mean_states_per_eV_per_atom_in_ranges_from_the_fermi_level": {"−1.5 to 0 eV": 0.39, "−0.3 to 0 eV": 0.37, "0 to 0.3 eV": 0.36, "0 to 1.5 eV": 0.38}, "shares_at_the_fermi_level_percent": {"Pd 4d": 29, "Mn 3d": 19, "Ga 4p": 16, "Sn 5p": 15, "Sn 5s": 2, "Ga 4s": 2, "the rest": 16}, "states_at_the_fermi_level_per_eV_per_atom_of_its_element": {"Mn 3d": 0.26, "Pd 4d": 0.2, "Ga 4s": 0.059, "Ga 4p": 0.44, "Sn 5s": 0.068, "Sn 5p": 0.41}}, "structure": {"cell": {"a": 4.435, "c": 21.824}, "sites": [["Mn", "6c", 0, 0, 0.2503], ["Pd", "6c", 0, 0, 0.1191], ["Pd", "6c", 0, 0, 0.3714], ["Ga", "3a", 0, 0, 0], ["Sn", "3b", 0, 0, 0.5]], "relaxed_in": "r²SCAN", "starting_structure": "a calculated one, made by putting other elements into a structure from the Materials Project or the Crystallography Open Database and relaxing it with the learned potential PET-OMat"}, "ground_state": {"method": "r²SCAN", "program": "our DFT code", "energy_above_hull_meV_per_atom": 9, "magnetic_order": "ferromagnetic"}, "notes_on_the_results": {"notes": ["Within 1.5 eV of the Fermi level the density of states, per eV and atom and averaged over about 0.1 eV, is highest (0.65) at −0.80 eV. Within 1.5 eV of the Fermi level it is lowest (0.19) at −1.40 eV."]}, "run_times": {"this_property": ["Our DFT code, r²SCAN single point with density of states (8 atoms, 9×9×9 k-mesh, 17×17×17 k-mesh for the density of states, spin-polarised): 57 s on 16 vCPUs (AMD EPYC)."]}}